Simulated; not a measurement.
{"formula": "RbBiIF3", "space_group": "C2/m", "property": "refractive index and optical absorption", "method": {"name": "r²SCAN with spin–orbit coupling, by independent particles, with the shift that would give HSE06's gap without the coupling, and without excitons, local fields or phonons", "program": "dft", "known_error": "In our tests it missed 15 measured gaps of compounds of Tl, Pb or Bi by 0.4 eV on average, mostly too low, and eight refractive indices were 4% too high."}, "notes": ["Each transition is smeared by 0.1 eV, which limits how well an onset is placed.", "The remaining notes are on the crystal's structure and ground state.", "Without spin–orbit coupling, the gap in r²SCAN of a compound of Pb, Bi or Po can be far wider than the real one, as it is in PbTe and Bi₂Te₃.", "With spin–orbit coupling a gap in r²SCAN is usually too narrow, so it needn't be nearer the real one than the gap without."], "structure": {"cell": {"a": 15.435, "b": 4.255, "c": 9.779, "beta": 114.74}, "sites": [["Rb", "4i", 0.1674, 0, 0.1211], ["Bi", "4i", 0.4792, 0, 0.2819], ["I", "4i", 0.145, 0, 0.5655], ["F", "4i", 0.0295, 0, 0.8066], ["F", "4i", 0.3499, 0, 0.0874], ["F", "4i", 0.4297, 0, 0.8258]], "relaxed_in": "r²SCAN", "starting_structure": "a calculated one from the Alexandria database"}, "values": {"refractive_index_at_long_wavelengths": 1.94, "electronic_permittivity": 3.78, "refractive_index_at_589_nm": 2.05, "refractive_index_at_589_nm_by_polarisation": {"nearly perpendicular to the ab plane": 1.97, "at 9° from a": 2.04, "along b": 2.13}, "birefringence_at_long_wavelengths": 0.115, "birefringence_at_589_nm": 0.169, "abbe_number": 11, "onset_of_direct_absorption_at_1_per_μm_eV": 3.14, "onset_above_band_gap_eV": 0.1, "onset_of_direct_absorption_at_10_per_μm_eV": 3.43, "direct_absorption_at_589_nm_per_μm": 0, "efficiency_of_an_ideal_solar_cell_0.5_μm_thick_by_direct_absorption_percent": 3.0}, "ground_state": {"method": "r²SCAN", "program": "dft", "energy_above_hull_meV_per_atom": 25, "magnetic_order": "none"}, "notes_on_the_results": {"notes": ["Every transition is moved up by 0.46 eV, which without the coupling would make the least direct gap 4.09 eV, as in HSE06. The coupling narrows r²SCAN's least direct gap by 0.95 eV, to 2.67 eV, which the shift makes 3.14 eV. It narrows r²SCAN's band gap by 0.96 eV, and the same change turns the 4.00 eV in HSE06 into 3.04 eV.", "Some polarisation reaches 1 per μm at 3.14 eV, and at 3.31 eV all of them do, a spread of 0.17 eV. The first polarisation lies at 7° from a and the last nearly perpendicular to the ab plane, 90° apart.", "Up to 10 eV, the mean ε₂, smoothed by 0.1 eV, has 6 peaks, of which the lowest in energy and the most prominent are 4.2 at 3.9 eV, 3.5 at 5.4 eV, 4.0 at 6.2 eV and 3.7 at 8.7 eV.", "Sunlight (AM1.5G) offers 1.7 mA/cm² above the band gap of 3.04 eV, of which a film 500 nm thick on a mirror, with no reflection at its front, absorbs 1.2 by direct transitions. With only the radiative loss of a perfect absorber with that gap, a film's efficiency would be 3.0%.", "Without the coupling, by the same functional and shift, absorption would reach 1 per μm at 4.09 eV, which is 0.09 eV above its band gap of 4.00 eV; the spread between polarisations would be 0.52 eV; the index at 589 nm would be 1.97; the Abbe number would be 17.4; a film's efficiency would be 0.0%."]}, "run_times": {"this_property": ["r²SCAN single point, 2 runs (12 atoms): 15 s (144 k-points) and 17 s (36 k-points) on 4 vCPUs.", "HSE06 single point with band energies (12 atoms, 20 k-points, bands at 10 k-points): 18 s on 16 vCPUs (Intel Xeon).", "r²SCAN+SOC single point with band energies (12 atoms, 36 k-points, with a search for the band edges over many further k-points): 20 s on 16 vCPUs (Intel Xeon).", "r²SCAN+SOC single point with independent-particle optics (12 atoms, 48 k-points, 1,296-point k-mesh for the optics, 232 bands): 9.9 min on 16 vCPUs (Intel Xeon).", "r²SCAN single point with independent-particle optics (12 atoms, 48 k-points, 1,296-point k-mesh for the optics, 116 bands): 95 s on 16 vCPUs (Intel Xeon).", "r²SCAN single point with independent-particle optics (12 atoms, 60 k-points, 116 bands, k·p interpolation between the k-points): 68 s on 4 vCPUs (Intel Xeon).", "Together these used 3.3 vCPU-hours."]}}